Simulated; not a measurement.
{"formula": "K3AuSe2", "space_group": "R-3c", "property": "Seebeck coefficient against doping and temperature", "of": {"carriers": "electrons"}, "method": {"name": "Boltzmann equation at a constant relaxation time, on HSE06's bands with spin–orbit coupling, as our own script fitted them to its levels and r²SCAN's", "program": "The DFT code and BoltzTraP2 26.3.1", "known_error": "In our only tests with gaps over 1 eV in r²SCAN, on three oxides and TiCoSb, whose gaps reach 2.2 eV, it fell short of all 14 measured coefficients, typically by a third."}, "notes": ["BoltzTraP2 interpolated the bands from 129 k-points that symmetry leaves distinct, and misses further points near the edges by about 2 meV.", "Each mass is that of one parabolic band with as many electrons and the same conductivity or Seebeck coefficient.", "The values without an axis are for grains of all orientations side by side.", "While one sign of carrier conducts, the coefficient depends on how the relaxation time changes with energy, and not on its length. The second set of values has scattering in proportion to the density of states, which in doped crystals missed measurements by more, nearly always falling short, and sometimes had the wrong sign.", "The highest power factor is sought among the dopings of 10¹⁷ to 10²¹ per cm³ that give the coefficient the carriers' own sign, and leave the Fermi level within 0.5 eV of the gap.", "Doping only moves the Fermi level in the static crystal's bands, which is crude at 10²¹ per cm³. Phonon drag and polarons are left out, and whether the crystal can be so doped or so heated isn't calculated.", "The remaining notes are on the crystal's structure and ground state.", "The gap in r²SCAN+rVV10 is typically 20 to 30% too narrow, by our tests.", "With spin–orbit coupling a gap in r²SCAN+rVV10 is usually too narrow, so it needn't be nearer the real one than the gap without."], "caution": "Some of these results are doubtful; see the notes after them.", "structure": {"cell": {"a": 8.836, "c": 18.083}, "sites": [["K", "18e", 0.2908, 0, 0.25], ["Au", "6b", 0, 0, 0], ["Se", "12c", 0, 0, 0.1344]], "relaxed_in": "r²SCAN+rVV10", "starting_structure": "a measured one from the Crystallography Open Database"}, "values": {"net_doping_per_cm3": [1e+18, 1e+19, 1e+20, 1e+21], "seebeck_coefficient_microvolt_per_K": {"300 K": [-409, -218, -71, null], "600 K": [-499, -303, -128, null], "900 K": [-552, -355, -170, null]}, "seebeck_coefficient_with_scattering_by_density_of_states_microvolt_per_K": {"300 K": [-360, -174, -44, null], "600 K": [-449, -255, -88, null], "900 K": [-500, -303, -122, null]}, "seebeck_coefficient_by_axis_microvolt_per_K": {"a": {"300 K": [-412, -221, -73, null], "600 K": [-503, -307, -131, null], "900 K": [-556, -359, -173, null]}, "c": {"300 K": [-408, -216, -70, null], "600 K": [-497, -301, -127, null], "900 K": [-550, -353, -168, null]}}, "conductivity_over_relaxation_time_1e18_per_ohm_m_s": {"300 K": [0.066, 0.66, 6.1, null], "600 K": [0.063, 0.63, 5.9, null], "900 K": [0.06, 0.59, 5.7, null]}, "conductivity_over_relaxation_time_by_axis_1e18_per_ohm_m_s": {"a": {"300 K": [0.033, 0.33, 3.2, null], "600 K": [0.032, 0.32, 3.1, null], "900 K": [0.031, 0.31, 3.0, null]}, "c": {"300 K": [0.13, 1.3, 12, null], "600 K": [0.12, 1.2, 12, null], "900 K": [0.12, 1.2, 11, null]}}, "fermi_level_above_the_conduction_band_bottom_eV": {"300 K": [-0.06, 0.01, 0.14, null], "600 K": [-0.17, -0.05, 0.12, null], "900 K": [-0.31, -0.12, 0.1, null]}, "conductivity_mass_in_electron_masses": {"300 K": [0.43, 0.43, 0.46, null], "600 K": [0.45, 0.45, 0.47, null], "900 K": [0.47, 0.47, 0.5, null]}, "seebeck_mass_in_electron_masses": {"300 K": [0.52, 0.52, 0.52, null], "600 K": [0.52, 0.52, 0.53, null], "900 K": [0.53, 0.53, 0.53, null]}, "highest_power_factor_over_relaxation_time_1e10_W_per_m_K2_s": {"300 K": 3.6, "600 K": 9.8, "900 K": 17}, "doping_at_that_power_factor_per_cm3": {"300 K": 3e+19, "600 K": 9e+19, "900 K": 1e+20}, "seebeck_coefficient_at_that_power_factor_microvolt_per_K": {"300 K": -136, "600 K": -138, "900 K": -146}, "gap_of_these_bands_eV": 3.02}, "ground_state": {"method": "r²SCAN+rVV10", "program": "dft", "energy_above_hull_meV_per_atom": 0, "magnetic_order": "none"}, "notes_on_the_results": {"notes": ["The bands are r²SCAN's, corrected by a fit to HSE06's own levels at 34 k-points. Near the edges the fit misses a point that is left out of it by about 1 meV, on average.", "The bands have a gap of 3.02 eV, against a gap of 2.47 eV in r²SCAN with spin–orbit coupling.", "Within 0.3 eV of their bottom, the conduction bands have minima at Γ (one valley).", "A null Seebeck coefficient at one doping is where the Fermi level would lie over 0.5 eV beyond the gap, which wasn't calculated."]}, "run_times": {"this_property": ["r²SCAN single point, 2 runs (12 atoms): 9 s (3×3×3 k-mesh) and 13 s (98 k-points) on 4 vCPUs (AMD EPYC).", "r²SCAN single point with band energies, 2 runs (12 atoms, 3×3×3 k-mesh): 13 s (bands at 19 k-points) and 18 s (bands at 43 k-points) on 4 vCPUs (AMD EPYC).", "r²SCAN+SOC single point with band energies, 7 runs (12 atoms, 3×3×3 k-mesh): from 7 s (bands at 8 k-points) to 39 s (bands at 43 k-points) on 16 vCPUs, summing to 2.7 min.", "Gaussian-process model of a hybrid's correction to the bands, 3 runs: 1 to 2 s each on 4 vCPUs (AMD EPYC), summing to 5 s.", "HSE06+SOC single point with band energies, 4 runs (12 atoms, 16 k-points, light settings): from 73 s (bands at 9 k-points) to 2.9 min (bands at 6 k-points) on 32 vCPUs, summing to 8.7 min.", "BoltzTraP2, band interpolation and Boltzmann transport (12 atoms, 11 bands, 129 irreducible k-points): 5 s on 4 vCPUs (AMD EPYC).", "BoltzTraP2, band interpolation and search for valleys (12 atoms, 11 bands, 129 irreducible k-points): 2 s on 4 vCPUs (AMD EPYC).", "Together these used 5.5 vCPU-hours."]}}